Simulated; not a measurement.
{"formula": "KPbVO5", "space_group": "C2/c", "property": "refractive index and optical absorption", "method": {"name": "r²SCAN by independent particles, moved to HSE06's gap, without excitons, local fields, phonons or spin–orbit coupling", "program": "dft", "known_error": "In our tests on 54 crystals with direct gaps over 1.2 eV, it missed the refractive index measured below the gap by 3% on average, while Abbe numbers were about a quarter too high, and absorption near the edge was often only half the measured."}, "notes": ["If p, d or f levels of Pb form a band edge, spin–orbit coupling mixes them, which can brighten a weak or forbidden transition, though not one that parity forbids, and can shrink the spread between polarisations.", "The onsets share the error of HSE06's gap. In our tests on 25 oxides of early transition metals to which it gave 2 to 4 eV, HSE06 missed the measured gap, mostly an edge of absorption, by 0.4 eV on average, and was usually too wide.", "Coordinates of k are in the reciprocal axes of the conventional cell.", "The remaining notes are on the crystal's structure and ground state.", "The gap in r²SCAN is typically 20 to 30% too narrow, by our tests."], "values": {"refractive_index_at_long_wavelengths": 2.05, "electronic_permittivity": 4.2, "refractive_index_at_589_nm": 2.14, "refractive_index_at_589_nm_by_polarisation": {"nearly perpendicular to the bc plane": 2.05, "along b": 2.16, "at 7° from c": 2.2}, "birefringence_at_long_wavelengths": 0.129, "birefringence_at_589_nm": 0.153, "abbe_number": 14, "onset_of_direct_absorption_at_1_per_μm_eV": 2.9, "onset_above_band_gap_eV": 0.23, "onset_of_direct_absorption_at_10_per_μm_eV": 3.77, "direct_absorption_at_589_nm_per_μm": 0, "efficiency_of_an_ideal_solar_cell_0.5_μm_thick_by_direct_absorption_percent": 5.0}, "structure": {"cell": {"a": 7.248, "b": 9.79, "c": 7.503, "beta": 114.09}, "sites": [["K", "4e", 0, 0.3416, 0.25], ["Pb", "4a", 0, 0, 0], ["V", "4e", 0, 0.6877, 0.25], ["O", "4e", 0, 0.0824, 0.25], ["O", "8f", 0.098, 0.2089, 0.625], ["O", "8f", 0.1825, 0.4173, 0.9088]], "relaxed_in": "r²SCAN", "starting_structure": "a calculated one from the Alexandria database"}, "ground_state": {"method": "r²SCAN", "program": "dft", "energy_above_hull_meV_per_atom": 22, "magnetic_order": "none"}, "notes_on_the_results": {"notes": ["Every transition is moved up by 0.89 eV, which makes the least direct gap 2.80 eV, as in HSE06. The band gap in HSE06 is 2.67 eV, and without phonons nothing is absorbed between the two.", "The transition across r²SCAN's least direct gap, at the zone-boundary point k = (0, 1, 0), is forbidden or nearly so: its Kane energy 2|p|²/m is under 0.01 eV. The first transition at that point whose mean Kane energy is 1 eV or more lies 2.98 eV higher.", "Some polarisation reaches 1 per μm at 2.84 eV, and at 3.18 eV all of them do, a spread of 0.34 eV. The first polarisation lies nearly perpendicular to the ab plane and the last along b, 90° apart.", "Up to 10 eV, the mean ε₂, smoothed by 0.1 eV, has peaks of 6.0 at 5.5 eV and 6.0 at 7.1 eV.", "Sunlight (AM1.5G) offers 4.3 mA/cm² above the band gap of 2.67 eV, of which a film 500 nm thick on a mirror, with no reflection at its front, absorbs 2.3 by direct transitions. With only the radiative loss of a perfect absorber with that gap, a film's efficiency would be 5.0%."]}, "run_times": {"this_property": ["HSE06 single point with band energies (16 atoms, 45 k-points, bands at 5 k-points): 25 s on 16 vCPUs (Intel Xeon).", "r²SCAN single point with independent-particle optics (16 atoms, 84 k-points, 127 bands, k·p interpolation between the k-points): 71 s on 4 vCPUs (Intel Xeon).", "r²SCAN single point with independent-particle optics (16 atoms, 84 k-points, 1 k-point for the optics, 34 empty bands): 26 s on 4 vCPUs (Intel Xeon).", "Together these used 13 vCPU-minutes."]}}